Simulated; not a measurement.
{"formula": "V4FeNi5", "space_group": "P4/mmm", "property": "orbital make-up of the electronic states", "method": {"name": "r²SCAN, with Löwdin's projections of the states", "program": "our DFT code", "known_error": "In our tests on 61 crystals, our DFT code and VASP agreed within 0.05 eV on a centre and 1 point on a share nine times in ten, but another choice of orbitals often changes a share by 10 to 60% of itself, and typically moves a centre by 0.1 eV, or by 0.3 for an early metal's d and 0.7 for a metal's p."}, "notes": ["Our DFT code projects the states on free atoms' orbitals, made orthogonal by Löwdin's method, and our own script averages over energy, so counts and shares are approximate.", "A shell's centre is the mean energy of the middle 80% of its filled states, over all its element's atoms, and its marks are the means around their 10% and 90% points. Its count includes its share of the bonds, so a formally empty shell has one too.", "Energies are from the Fermi level, and states are counted down to −12 eV, or −17 for V 3d. A shell may have gaps between its marks, so its centre is a mean and needn't be a level. Weight in a distant band can pull a mark far out, and the centre too.", "Densities of states are of both spins, and are converged to about 5%, except beside narrow peaks and in dips. Those at the Fermi level are averaged over about 0.1 eV, so beside a steep edge they take in its tail.", "The rest of the states lies in shells that aren't named, such as most elements' outer s, or in no orbital, as between the atoms. Most metals' empty p shells aren't projected on, so their neighbours' counts and shares take in part of that weight.", "The remaining notes are on the crystal's structure and ground state.", "r²SCAN puts the magnetic metals Cr, Fe and Co too low in energy beside many of their compounds, so one that has been made can seem unstable, most of all where that element is among its competing phases.", "r²SCAN can give a metal moments that are too large, or that the real one lacks, and can choose the wrong order."], "caution": "The crystal's structure or ground state is in some doubt; see the notes after the results.", "structure": {"cell": {"a": 2.5, "c": 18.395}, "sites": [["V", "2g", 0, 0, 0.1977], ["V", "2g", 0, 0, 0.3992], ["Fe", "1a", 0, 0, 0], ["Ni", "1d", 0.5, 0.5, 0.5], ["Ni", "2h", 0.5, 0.5, 0.0974], ["Ni", "2h", 0.5, 0.5, 0.2985]], "relaxed_in": "r²SCAN", "starting_structure": "a calculated one from the Alexandria database"}, "values": {"filled_shells": {"V 3d": {"electrons_per_atom": 4.0, "centre_eV": -1.95, "lower_mark_eV": -4.2, "upper_mark_eV": -0.3}, "Fe 3d": {"electrons_per_atom": 6.7, "centre_eV": -2.98, "lower_mark_eV": -5.0, "upper_mark_eV": -0.8}, "Ni 3d": {"electrons_per_atom": 8.8, "centre_eV": -2.47, "lower_mark_eV": -4.0, "upper_mark_eV": -1.1}}, "states_at_the_fermi_level_per_eV_per_atom": 0.74, "mean_states_per_eV_per_atom_in_ranges_from_the_fermi_level": {"−1.5 to 0 eV": 1.28, "−0.3 to 0 eV": 0.88, "0 to 0.3 eV": 0.72, "0 to 1.5 eV": 0.89}, "shares_at_the_fermi_level_percent": {"V 3d": 53, "Ni 3d": 32, "Fe 3d": 7, "the rest": 8}, "states_at_the_fermi_level_per_eV_per_atom_of_its_element": {"V 3d": 0.98, "Fe 3d": 0.53, "Ni 3d": 0.47}}, "ground_state": {"method": "r²SCAN", "program": "our DFT code", "energy_above_hull_meV_per_atom": 41, "magnetic_order": "antiferromagnetic", "kind_of_order_is_decided_in_this_method": false}, "notes_on_the_results": {"notes": ["Within 1.5 eV of the Fermi level the density of states, per eV and atom and averaged over about 0.1 eV, is highest (1.82) at the lower end of that range. Within 1.5 eV of the Fermi level it is lowest (0.56) at +1.40 eV.", "The remaining notes are on the crystal's structure and ground state.", "The magnetic order is undecided, since the lowest states are too close to rank with confidence."]}, "run_times": {"this_property": ["Our DFT code, r²SCAN single point with density of states (20 atoms, 588 k-points, 2,028-point k-mesh for the density of states, spin-polarised): 2.0 min on 16 vCPUs (Intel Xeon)."]}}